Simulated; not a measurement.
{"formula": "BaCrSbO6", "space_group": "P312", "property": "relaxed structure and formation energy", "method": {"name": "r²SCAN+U (U = 1 eV on Cr)", "program": "dft", "known_error": "On oxides and halides with a U in our tests, it missed measured formation enthalpies by 0.03 eV per atom and volumes by 1% on average. Its competing phases and elements may have used any of our builds. Put on one zero, their energies agreed within 0.13 meV per atom in nine of ten, but about one magnetic run in fifty ended in another state."}, "notes": ["A learned potential took the relaxation's first steps, and DFT finished it. No distortion of lower symmetry was looked for, except any that an order of spins or orbitals brings, so the crystal may be unstable against one.", "The values with spin–orbit coupling rest on a further run, with no atom moved and the spins started along c. All the others leave it out.", "The hull is built from a list of measured and predicted phases of these elements, in the same method. Most of those were relaxed by a learned potential and then loosely by DFT, which in a few left the potential's cell as it was.", "The energies of the metals with a U, and of O₂, F₂ and Cl₂, each have a shift that is fitted to measured formation enthalpies.", "The formation energy is relative to bcc Ba, Cr's fitted energy, rhombohedral Sb and O₂'s fitted energy.", "Our list of phases has no other structure of this formula, so none was compared.", "Its gap is called direct or indirect in the zone of the magnetic cell, which is twice as large as the crystal's primitive cell and folds its bands.", "In our tests on oxides, the gap in r²SCAN with a U missed measured ones by 0.5 eV on average, and was about as often too wide as too narrow.", "r²SCAN+U can choose the wrong magnetic order, or give one to a crystal that really has none."], "caution": "Some of these results are doubtful; see the notes after them.", "values": {"formation_energy_eV_per_atom": -2.111, "energy_above_hull_meV_per_atom": 173, "band_gap_eV": 1.02, "gap_is_direct": false, "least_direct_gap_eV": 1.07, "density_g_per_cm3": 5.11, "volume_Å3_per_atom": 14.71, "magnetic_order": "antiferromagnetic", "kind_of_order_is_decided_in_this_method": true, "net_moment_μB_per_formula_unit": 0.0, "formation_energy_with_spin_orbit_eV_per_atom": -2.107, "band_gap_with_spin_orbit_eV": 1.01, "dimensions_of_bonding": 3, "is_polar": false, "nearest_neighbours_Å": {"Cr–O": 1.87, "Sb–O": 1.98, "Ba–O": 2.72}, "neighbours": {"Ba": "6 O at 2.72 Å [BaO₆ octahedron, angles 83 to 99°; 6 more O at 3.55 Å]", "Cr": "6 O at 1.87 Å [CrO₆ octahedron, angles 81 to 104°]", "Sb": "6 O at 1.98 Å", "O": "1 Cr at 1.87 Å, 1 Sb at 1.98 Å (Cr–O–Sb 102°) and 1 Ba at 2.72 Å"}, "shortest_distances_of_other_pairs_Å": {"Cr–Sb": 2.99}, "lowest_mixture_of_other_formulas": [{"formula": "BaCrO4", "space_group": "Pnma", "share_of_atoms": 0.444, "formation_energy_eV_per_atom": -2.51, "structure_is_from": "the Materials Project"}, {"formula": "BaSb2O6", "space_group": "P-31m", "share_of_atoms": 0.333, "formation_energy_eV_per_atom": -2.174, "structure_is_from": "the Materials Project"}, {"formula": "CrSbO4", "space_group": "I4_1md", "share_of_atoms": 0.222, "formation_energy_eV_per_atom": -1.996, "structure_is_by_analogy": true}], "energy_above_that_mixture_meV_per_atom": 173}, "structure": {"cell": {"a": 5.184, "c": 5.689}, "sites": [["Ba", "1a", 0, 0, 0], ["Cr", "1d", "1/3", "2/3", 0.5], ["Sb", "1f", "2/3", "1/3", 0.5], ["O", "6l", 0.0158, 0.4114, 0.306]], "relaxed_in": "r²SCAN+U (U = 1 eV on Cr)", "before_relaxation": {"source": "a calculated one from the Alexandria database", "space_group": "P312", "cell": {"a": 5.255, "c": 5.771}, "sites": [["Ba", "1a", 0, 0, 0], ["Cr", "1d", "1/3", "2/3", 0.5], ["Sb", "1f", "2/3", "1/3", 0.5], ["O", "6l", 0.0152, 0.4086, 0.3062]]}}, "notes_on_the_results": {"notes": ["The lowest orders that were compared lie within 1 meV per magnetic atom of each other, so in this method the crystal would order only below about 10 K, if at all, unless other pairs of spins couple more strongly.", "Through its 6 O, Ba shares corners with 6 Cr and 6 Sb. Through its 6 O, Cr shares edges with 3 Sb, and corners with 6 Ba. Through its 6 O, Sb shares edges with 3 Cr, and corners with 6 Ba.", "Occupations of the d shells' natural orbitals, out of 1 for each spin, with U = 1 eV on Cr: Cr, majority 0.96, 0.46 × 2, 0.40 × 2 and minority 0.39 × 2, 0.29, 0.28, 0.16.", "The electrons with a U may settle in several states, and this is the lowest that a search found in this cell."]}, "run_times": {"relaxation_and_ground_state": ["The learned potential PET-OMat, first guess at the structure, which DFT may not use (9 atoms): 7 s on 4 vCPUs (Intel Xeon).", "r²SCAN+U single point, 11 runs: from 8 s (9 atoms, 150 k-points, light settings) to 30 s (9 atoms, 8×8×8 k-mesh, spin-polarised) on 4 vCPUs (AMD EPYC), summing to 3.1 min.", "r²SCAN+U single point, 3 runs (18 atoms, spin-polarised): from 15 s (96 k-points, light settings) to 43 s (256 k-points) on 16 vCPUs (AMD EPYC), summing to 75 s.", "r²SCAN+U search for the lowest filling of the orbitals, 2 runs (spin-polarised, light settings): 14 s (18 atoms, 12 k-points) and 16 s (9 atoms, 3×3×3 k-mesh) on 4 vCPUs (AMD EPYC).", "r²SCAN+U relaxation (9 atoms, 150 k-points, spin-polarised, 6 steps): 13 s on 16 vCPUs (AMD EPYC).", "r²SCAN+U single point with band energies, 2 runs (18 atoms, 256 k-points, spin-polarised): 38 s (bands at 40 k-points) and 51 s (bands at 109 k-points) on 16 vCPUs (AMD EPYC).", "r²SCAN+U single point with band energies (18 atoms, 24 k-points, bands at 11 k-points, spin-polarised): 32 s on 4 vCPUs (AMD EPYC).", "r²SCAN+U+SOC single point with band energies (18 atoms, 24 k-points, bands at 11 k-points): 21 s on 16 vCPUs (AMD EPYC).", "Together these used 70 vCPU-minutes."]}}